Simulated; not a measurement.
{"formula": "Ba7Zr(BO3)6", "space_group": "R-3", "property": "point defect", "of": {"defect": "Co on Zr's site"}, "method": {"name": "HSE06 supercell at one k-point, with the atoms held where r²SCAN left them after a search in PBEsol, and corrected for its size", "program": "VASP 6.6.1, with our DFT code for the band gap and the permittivities, and pydefect 0.10.1 for the correction", "known_error": "Twelve levels of V to Ni in five semiconductors, none an oxide or halide, lay 0.2 eV too near the valence band on average and up to 0.75."}, "notes": ["Charges from +3 to −3 were calculated, in a supercell of 64 atoms whose images lie 10.0 Å apart. There, at one mean-value k-point, away from Γ, VASP relaxed 36 defect structures with PBEsol, and then, with r²SCAN, the best at each charge that the defect held. A relaxation stops, often at its first step in the second functional, once it is predicted to gain under 4 meV more in the first or 8 meV in the second, and that gain is counted. One that runs out of steps may have up to 50 meV left. The size correction (after Kumagai and Oba) uses a static permittivity of 12.1 to 12.5 by axis.", "The remaining notes are on the crystal's structure and ground state.", "The gap in r²SCAN is typically 20 to 30% too narrow, by our tests."], "caution": "Some of these results are doubtful; see the notes after them.", "structure": {"cell": {"a": 13.146, "c": 9.697}, "sites": [["Ba", "3a", 0, 0, 0], ["Ba", "18f", 0.0396, 0.4667, 0.309], ["Zr", "3b", 0, 0, 0.5], ["B", "18f", 0.0583, 0.1952, 0.248], ["O", "18f", -0.0032, 0.7459, 0.7961], ["O", "18f", 0.0382, 0.1495, 0.3839], ["O", "18f", 0.0443, 0.8656, 0.1677]], "relaxed_in": "r²SCAN", "starting_structure": "a guess, made by putting other elements into another crystal's structure, and relaxing or resizing it with learned potentials"}, "values": {"stable_charges": null, "transition_levels": null}, "ground_state": {"method": "r²SCAN", "program": "our DFT code", "energy_above_hull_meV_per_atom": 0, "magnetic_order": "none"}, "notes_on_the_results": {"notes": ["VASP then ran HSE06 on six of the defect's structures and on the perfect cell, with the atoms held. Those are the states that were stable in r²SCAN or might become so, with any other spin that lay lowest in PBEsol but that neither of the two could hold, and the hybrid hasn't tested any other charge. The valence-band top is the perfect cell's highest level, moved by r²SCAN's step from its k-point to the true top, and the gap of 5.7 eV is HSE06's by our DFT code.", "Its levels in HSE06 aren't settled, since not every run finished soundly.", "Counting from the valence-band top, the study from r²SCAN's energies, in the same gap, has (0/−1) at 1.43 eV; (−1/−2) at 2.51 eV; (−2/−3) at 5.04 eV.", "These further numbers aren't settled. By HSE06's own states, at 0, −1, −2 and −3, (0/−1) lies 0.54 eV above the valence-band top, (−1/−2) lies 1.99 eV above the valence-band top and (−2/−3) lies 0.70 eV below the conduction-band bottom."]}, "run_times": {"this_property": ["Our DFT code, r²SCAN single point (32 atoms, 3×3×3 k-mesh): 19 s on 4 vCPUs (Intel Xeon).", "Our DFT code, HSE06 single point with band energies (32 atoms, 3×3×3 k-mesh, bands at 1 k-point): 2.6 min on 16 vCPUs (AMD EPYC).", "Our DFT code, r²SCAN single point with band energies (32 atoms, 54 k-points, bands at 4 k-points): 10 s on 16 vCPUs (AMD EPYC).", "Our DFT code, r²SCAN DFPT Γ-point phonons, permittivity and Born charges with their ground state (32 atoms, 3×3×3 k-mesh, further k-points of its own for the field's response): 58 s on 16 vCPUs (AMD EPYC).", "pydefect, finite-size charge corrections, 46 runs: 2 to 4 s each on 4 vCPUs, summing to 2.0 min.", "Its runs, timed or not, include those on the perfect crystal, and the semilocal search for the defect's structures."]}}